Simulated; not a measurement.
{"formula": "Sb2Te3", "space_group": "R-3m", "property": "dielectric response", "method": {"name": "r²SCAN perturbation theory for the field, and r²SCAN+rVV10 finite displacements for the vibrations, at 0 K", "program": "dft", "known_error": "In our tests against measurements, in r²SCAN, electronic permittivities were typically 5% off (81 crystals)."}, "notes": ["The remaining notes are on the crystal's structure and ground state.", "The ground state's two gaps alone don't show whether spin–orbit coupling has inverted the bands.", "Without spin–orbit coupling, a narrow gap in r²SCAN+rVV10 of a compound of Sb, Te, Hg or Tl can be too wide as well as too narrow.", "With spin–orbit coupling a gap in r²SCAN+rVV10 is usually too narrow, unless the bands are inverted, so it needn't be nearer the real one than the gap without."], "caution": "Some of these results are doubtful; see the notes after them.", "structure": {"cell": {"a": 4.284, "c": 31}, "sites": [["Sb", "6c", 0, 0, 0.3971], ["Te", "3a", 0, 0, 0], ["Te", "6c", 0, 0, 0.2148]], "relaxed_in": "r²SCAN+rVV10", "starting_structure": "a measured one from the Crystallography Open Database"}, "values": {"static_permittivity": null, "electronic_permittivity": null, "ionic_permittivity": null, "refractive_index": null, "principal_refractive_indices": null, "birefringence": null, "reflectance_below_the_gap": null, "electronic_polarisability_Å3_per_formula_unit": null, "static_permittivity_tensor": null, "electronic_permittivity_tensor": null, "born_charges_e": null, "infrared_active_frequencies_cm-1": null, "permittivity_that_each_adds": null, "other_optical_frequencies_cm-1": null, "highest_polar_longitudinal_frequency_cm-1": null}, "measured": ["The measured highest Raman-active phonon that isn't an LO mode is 165 cm⁻¹, at room temperature, by Raman spectroscopy, on a single crystal (Sultana et al., arXiv:1804.02131, 2018).", "The measured electronic permittivity is 51, in the basal plane, at 300 K (quoted by Richter et al., Physica Status Solidi B, 1977).", "A measured frequency includes anharmonicity, which a harmonic one leaves out, and a mode that the measurement doesn't see can lie higher."], "ground_state": {"method": "r²SCAN+rVV10", "program": "dft", "energy_above_hull_meV_per_atom": 0, "magnetic_order": "none"}, "notes_on_the_results": {"notes": ["The numbers that follow are only as calculated, and are too unsure to count as results. In r²SCAN+rVV10 the least direct gap is only 0.29 eV, which is too small for us to rely on the response to a field.", "Electronic permittivity ε∞, with the ions held: 44.56 in the plane of a and b and 25.51 along c, with a mean of 38.21. Well below the gap and above the vibrations, the mean gives a refractive index of 6.181, and the birefringence is 1.625, with the lower index for a field along c.", "Born charges in e, as means over directions: Sb +7.14 (principal values +3.16, +9.13 and +9.13), Te1 −5.92 (principal values −6.69, −6.69 and −4.37), Te2 −4.18 (principal values −5.78, −5.78 and −0.97).", "Static permittivity, with the ions free and the cell held: 217 in the plane of a and b and 30.9 along c, with a mean of 155. Of the 117 that the ions add to the mean permittivity, 115 comes from the vibration at 62 cm⁻¹ (kinetic energy 61% Sb and 39% Te). The polar vibrations' mean frequency, weighted by what each adds and taken over inverse squares, is 63 cm⁻¹.", "Optical vibrations at Γ, without the longitudinal shift, in cm⁻¹: 47 (×2), 62* (×2), 70, 103* (×2), 112*, 114 (×2), 156*, 173. Those marked * are infrared-active. The lowest optical vibration's kinetic energy is 58% Sb and 42% Te, and the highest one's 64% Sb and 36% Te. With the field that a long polar wave brings, the polar vibrations reach 164 cm⁻¹ at most, so the highest frequency is still the 173 of one that isn't polar.", "Spin–orbit coupling more than halves the gap in r²SCAN+rVV10, so these values, which leave it out, may be far off.", "The remaining notes are on the crystal's structure and ground state.", "Learned potentials relaxed some other structures of this formula and put them higher, and DFT didn't calculate them, so one may still be lower."]}, "run_times": {"this_property": ["r²SCAN+rVV10 finite-difference Γ-point phonons with their ground state (5 atoms, 338 k-points): 3.6 min on 16 vCPUs (Intel Xeon).", "r²SCAN DFPT permittivity and Born charges with their ground state, 2 runs (5 atoms): 59 min (338 k-points, 12,544-point k-mesh for the field's response in a reduced basis) and 61 min (968 k-points, 14,400-point k-mesh for the field's response in a reduced basis) on 32 vCPUs (AMD EPYC).", "Together these used 65 vCPU-hours."]}}